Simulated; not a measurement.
{"formula": "Ba3AlP3", "space_group": "Cmce", "property": "band gap", "method": {"name": "HSE06, without phonons or spin–orbit coupling, but for the values that name the coupling", "program": "dft", "known_error": "In our tests on 150 semiconductors to which it gave 1 to 4 eV, HSE06 missed the measured gap by 0.3 eV on average, and was up to about 1 eV too narrow in ionic ones."}, "notes": ["Coordinates of k are in the reciprocal axes of the conventional cell."], "values": {"band_gap_eV": 1.32, "gap_type": "indirect", "valence_top_at": "zone-boundary point k = (1, 0, 0)", "conduction_bottom_at": "Γ", "least_direct_gap_eV": 1.36, "least_direct_gap_at": "Γ", "band_gap_with_spin_orbit_eV": 1.31}, "structure": {"cell": {"a": 19.324, "b": 6.753, "c": 12.98}, "sites": [["Ba", "8f", 0, 0.1619, 0.1561], ["Ba", "16g", 0.1759, 0.1831, 0.8699], ["Al", "8d", 0.4183, 0, 0], ["P", "8f", 0, 0.2032, 0.4081], ["P", "16g", 0.155, 0.1849, 0.6172]], "relaxed_in": "r²SCAN+rVV10", "starting_structure": "a measured one from the Crystallography Open Database"}, "ground_state": {"method": "r²SCAN+rVV10", "program": "dft", "energy_above_hull_meV_per_atom": 0, "band_gap_eV": 0.91, "magnetic_order": "none"}, "notes_on_the_results": {"notes": ["The gap with spin–orbit coupling is HSE06's, less the 0.01 eV that the coupling takes from the gap in r²SCAN on this structure."]}, "run_times": {"this_property": ["HSE06 single point (28 atoms, 12 k-points): 19 s on 32 vCPUs (AMD EPYC).", "r²SCAN single point (28 atoms, 12 k-points): 23 s on 4 vCPUs (Intel Xeon).", "r²SCAN single point (28 atoms, 48 k-points): 13 s on 16 vCPUs (AMD EPYC).", "r²SCAN single point with band energies, 2 runs (28 atoms, 45 k-points): 12 s (bands at 8 k-points) and 23 s (bands at 49 k-points) on 16 vCPUs (AMD EPYC).", "r²SCAN+SOC single point with band energies (28 atoms, 24 k-points, with a search for the band edges over many further k-points): 37 s on 16 vCPUs (AMD EPYC).", "Together these used 34 vCPU-minutes.", "Of these, the runs added for a study of the band edges with spin–orbit coupling (methods run: r²SCAN, r²SCAN+SOC) used 24 vCPU-minutes.", "A calculation may also rest on runs that weren't added for it."]}}